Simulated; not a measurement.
{"case": "La in place of Si at the interface of SiO₂ on Si(001), model with a dimer", "method": "The results below are calculated by density functional theory, and not measured. Each follows the name of its functional. The learned potential PET-MAD relaxed 270 starting structures. From its lowest, undistorted sites and displacements of the best, r²SCAN in our DFT code (PAW, 500 eV, Gaussian smearing of 0.1 eV) relaxed 43 to 0.02 eV/Å on a shifted 3×3 k-mesh, and gave the listed sites' values on 6×6. The slab has a dipole correction. Its two ends are held, at the distance that PET-MAD's relaxation or else the clean cell gave, unless r²SCAN's stress across it was over 0.3 GPa and so reset that. HSE06, also in our DFT code, ran on the whole cell at r²SCAN's structures. Its value is its difference from r²SCAN on 3×3, added to r²SCAN's. Taking that on 2×2 instead moves the energies and shifts that are given by up to 0.03 eV. For 1 of HSE06's sites our DFT code warned that a state with a gap or unpaired electrons might lie lower, which wasn't pursued. For the lower density, only each region's lowest site, and any undistorted rival of a distorted one, were relaxed again by r²SCAN in a wider cell, with spin where they had it and values on 2×2. The meshes leave a change of under about 0.03 eV between the densities unresolved. A site has spin only where a moment is given. Nothing has spin–orbit coupling.", "check_against_measurements": "This method failed its check against measurements: at Si/SiO₂, r²SCAN missed six segregation energies from silicon's interior by 0.46 eV (root mean square), binding all five donors and acceptors 0.4 to 0.5 eV too weakly, and HSE06 did no better. Four energies that involve the oxide's interior put the dopant 2.5 to 4.6 eV too high there, and five potential steps missed measured changes in the band offset, mostly at unknown densities of dopant, by 1.06 eV, against 0.64 eV for guessing no change. No measurement tested the offsets themselves, which site is lowest, or any interface but SiO₂ on Si and on SiC.", "numerical_checks": "In 13 cases at insulators, r²SCAN single points in VASP came within 0.06 eV of our DFT code's for one segregation energy each and any shift, and a finer k-mesh moved those by up to 0.03 eV. A longer search found one lower site for that energy, of N by 0.18 eV, and a form of Se in Si that only a dense sheet can take.", "limits": "This is one ordered interface at 0 K, with one dopant atom in each cell. It has no steps, dislocations, vacancies, clusters or second phases, which can dominate a real sample, and nothing tests whether so much of the dopant would dissolve.", "interface": "Calculated figures here are r²SCAN's, unless another method is named. The slab has 29 Å of Si(001), at r²SCAN's lattice constant (a = 5.444 Å), under 14 Å of SiO₂. The oxide is one small network of SiO₄ tetrahedra, of about 2.2 g/cm³ on average, which stands in for the glass but repeats with the cell. The middle of its widest cage is about 2.9 Å from the nearest atom. No bond dangles, and hydrogen closes both outer faces. The cell has four Si atoms that bond both to O and to the semiconductor, with which they are counted. They lie in one plane, and of them two have one O neighbour and two have two O neighbours. One O atom bridges two of them. Two of them form a dimer. It is from 288 networks that were annealed by switching bonds under a model of springs. Of the denser ones with this bonding, the learned potential PET-MAD picked and annealed four of low energy, and r²SCAN's energies chose among those. A real interface has many local structures, and this is only one. It was relaxed in r²SCAN with its top free, and its outer atoms at both ends are held from then on. Two dozen coolings of 3 ps with PET-MAD, which began at 700 to 1900 K, all returned to it.", "definitions": "The segregation energy is that of the cell with La on the lowest site found at the interface, less that with it on the lowest found in one side's interior, both in place of Si. It is negative where the dopant prefers the interface, which reaches from about 3.9 Å under the boundary to 4.0 Å over it. The boundary is the height at which Si, below, meets SiO₂. The energies in sites count from that lowest site at the interface. Every cell is neutral and has one dopant, so in an interior too the dopants form a sheet. Its carriers can pass to the other side, 1 to 2 nm away, so that reference isn't a bulk crystal's at a set Fermi level. The shift, or potential step, is the rise that the dopant gives to the bands of SiO₂ against those of Si, from the electrostatic potential at each side's deep atoms. La was also tried in place of O or as an interstitial, with DFT only where the potential put that near the lowest. Sites that replace different atoms are compared at the chemical potentials that the crystals Si and SiO₂ set, which is the oxygen-poor limit, with silica or germania in the quartz form.", "warnings": ["Some of these results are doubtful; see the notes after them."], "dopant_density_in_1e14_per_cm2": 1.69, "segregation_energy_eV": {"from the interior of Si": {"r2SCAN": null, "HSE06": null}, "from the interior of SiO₂": {"r2SCAN": null, "HSE06": null}}, "potential_step_eV": {"r2SCAN": -0.77, "HSE06": -0.82}, "lowest_site_at_the_interface": {"relaxed_in": "r2SCAN", "place": "the first atomic layer of Si", "sort": "in place of Si", "height_over_the_boundary_A": 0.5, "neighbours": "5 O at 2.18 to 3.06 Å and 3 Si at 3.04 to 3.35 Å", "replaces_atom": 4, "moved_off_that_site_A": 1.2, "largest_move_of_another_atom_A": 1.0}, "partition_energy_eV": {"inside SiO₂ less inside Si": {"r2SCAN": null, "HSE06": null}}, "at_a_lower_density_in_r2SCAN": {"dopant_density_in_1e14_per_cm2": 0.42, "segregation_energy_eV": {"from the interior of Si": -3.03, "from the interior of SiO₂": null}, "potential_step_eV": -0.22, "neighbours_at_the_interface": "5 O at 2.19 to 2.95 Å and 3 Si at 3.06 to 3.27 Å"}, "sites": [{"relaxed_in": "r2SCAN", "place": "the interior of Si", "sort": "in place of Si", "height_over_the_boundary_A": -13.7, "neighbours": "8 Si at 2.88 to 3.46 Å", "replaces_atom": 37, "moved_off_that_site_A": 0.9, "an_atom_beside_it_bonds_to_one_beside_its_copy_in_the_next_cell": true, "largest_move_of_another_atom_A": 0.9, "counts_as_the_interface": false, "energy_eV": {"r2SCAN": 2.53, "HSE06": 2.38}, "raises_the_upper_ends_levels_against_the_lowers_by_eV": {"r2SCAN": 0.38}}, {"relaxed_in": "r2SCAN", "place": "the sixth atomic layer of Si", "sort": "in place of Si", "height_over_the_boundary_A": -6.4, "neighbours": "8 Si at 2.87 to 3.45 Å", "replaces_atom": 23, "moved_off_that_site_A": 0.9, "an_atom_beside_it_bonds_to_one_beside_its_copy_in_the_next_cell": true, "largest_move_of_another_atom_A": 0.9, "counts_as_the_interface": false, "energy_eV": {"r2SCAN": 2.53}, "raises_the_upper_ends_levels_against_the_lowers_by_eV": {"r2SCAN": -0.52}}, {"relaxed_in": "r2SCAN", "place": "the third atomic layer of Si", "sort": "in place of Si", "height_over_the_boundary_A": -2.8, "neighbours": "1 O at 2.57 Å and 8 Si at 2.86 to 3.47 Å", "replaces_atom": 11, "moved_off_that_site_A": 0.8, "an_atom_beside_it_bonds_to_one_beside_its_copy_in_the_next_cell": true, "largest_move_of_another_atom_A": 1.2, "counts_as_the_interface": true, "energy_eV": {"r2SCAN": 2.52}, "potential_step_eV": {"r2SCAN": null}}, {"relaxed_in": "r2SCAN", "place": "the first atomic layer of Si", "sort": "in place of Si", "height_over_the_boundary_A": -0.4, "neighbours": "3 O at 2.14 to 2.82 Å and 3 Si at 3.07 to 3.42 Å", "replaces_atom": 3, "moved_off_that_site_A": 0.8, "an_atom_beside_it_bonds_to_one_beside_its_copy_in_the_next_cell": true, "largest_move_of_another_atom_A": 1.2, "counts_as_the_interface": true, "energy_eV": {"r2SCAN": 1.08}, "potential_step_eV": {"r2SCAN": null}}, {"relaxed_in": "r2SCAN", "place": "the interface", "sort": "in place of Si", "height_over_the_boundary_A": 0.1, "neighbours": "3 O at 2.18 to 2.68 Å and 4 Si at 3.09 to 3.25 Å", "replaces_atom": 6, "moved_off_that_site_A": 2.7, "largest_move_of_another_atom_A": 0.9, "moment_muB": {"r2SCAN": 1.0}, "counts_as_the_interface": true, "energy_eV": {"r2SCAN": 1.1}, "potential_step_eV": {"r2SCAN": -0.74}}, {"relaxed_in": "r2SCAN", "place": "the first atomic layer of Si", "sort": "in place of Si", "height_over_the_boundary_A": 0.5, "neighbours": "5 O at 2.18 to 3.06 Å and 3 Si at 3.04 to 3.35 Å", "replaces_atom": 4, "moved_off_that_site_A": 1.2, "largest_move_of_another_atom_A": 1.0, "counts_as_the_interface": true, "energy_eV": {"r2SCAN": 0.0, "HSE06": 0.0}, "potential_step_eV": {"r2SCAN": -0.77, "HSE06": -0.82}}, {"relaxed_in": "r2SCAN", "place": "the interior of SiO₂", "sort": "as an interstitial", "height_over_the_boundary_A": 5.5, "neighbours": "4 O at 2.13 to 2.86 Å and 1 Si at 3.06 Å", "largest_move_of_another_atom_A": 1.1, "moment_muB": {"r2SCAN": 0.4}, "counts_as_the_interface": false, "energy_eV": {"r2SCAN": 2.6}, "raises_the_upper_ends_levels_against_the_lowers_by_eV": {"r2SCAN": -1.62}}, {"relaxed_in": "r2SCAN", "place": "the interior of SiO₂", "sort": "in place of Si", "height_over_the_boundary_A": 6.4, "neighbours": "5 O at 2.21 to 3.05 Å", "replaces_atom": 104, "moved_off_that_site_A": 0.6, "largest_move_of_another_atom_A": 1.1, "moment_muB": {"r2SCAN": 0.6}, "counts_as_the_interface": false, "energy_eV": {"r2SCAN": 3.28}, "raises_the_upper_ends_levels_against_the_lowers_by_eV": {"r2SCAN": 2.22}}, {"relaxed_in": "r2SCAN", "place": "the interior of SiO₂", "sort": "in place of Si", "height_over_the_boundary_A": 6.6, "neighbours": "4 O at 2.21 to 2.29 Å", "replaces_atom": 101, "largest_move_of_another_atom_A": 1.0, "moment_muB": {"r2SCAN": 0.5}, "counts_as_the_interface": false, "energy_eV": {"r2SCAN": 3.24}, "raises_the_upper_ends_levels_against_the_lowers_by_eV": {"r2SCAN": 2.45}}], "change_in_an_electrons_potential_energy": {"about": "In r²SCAN, with the dopant on that lowest site: the median over the other atoms in slices of 4 Å, against the deep atoms of Si.", "height_over_the_boundary_A": [-29, -26, -22, -18, -14, -10, -6, -2, 2, 6, 10, 13], "eV": [0.0, 0.0, 0.0, 0.0, 0.0, 0.0, -0.01, -0.02, -0.7, -0.77, -0.78, -0.79]}, "why_null": ["For r²SCAN's segregation energy from Si, HSE06's segregation energy from Si and a shift in sites: a site's form may exist only in a dense sheet, and no wider cell bore it out.", "For r²SCAN's segregation energy from SiO₂, HSE06's segregation energy from SiO₂, r²SCAN's partition energy, HSE06's partition energy and the lower density's energy from SiO₂: inside SiO₂ the dopant trades charge with Si, so that its energy there is largely that of charging the slab, and depends on its depth."], "structures": {"about": "Cartesian positions in Å, both relaxed in r²SCAN. The doped one has the lowest site at the interface, and began from PET-MAD's relaxed structure. Atoms count from 1.", "cell": [[7.6995, 0.0, 0.0], [0.0, 7.6995, 0.0], [0.0, 0.0, 58.105]], "boundary_z": 36.54, "held_atoms": [81, 82, 83, 84, 85, 86, 87, 88, 89, 90, 91, 92, 93, 94, 95, 96, 98, 99, 109, 112, 116, 117, 118, 119, 120, 128, 148, 150, 154, 157], "clean": ["Si 3.830 1.263 35.809", "Si 3.922 6.500 35.862", "Si 7.615 1.590 35.903", "Si 0.097 6.150 36.073", "Si 5.727 1.867 34.569", "Si 5.851 5.806 34.713", "Si 1.895 1.874 34.628", "Si 1.983 5.842 34.683", "Si 5.769 3.874 33.346", "Si 5.833 7.651 33.209", "Si 1.900 7.689 33.209", "Si 1.948 3.868 33.367", "Si 3.854 3.864 31.965", "Si 3.865 7.675 31.903", "Si 0.016 7.686 31.830", "Si 0.014 3.861 31.989", "Si 3.871 1.935 30.589", "Si 3.849 5.754 30.554", "Si 0.018 1.961 30.566", "Si 0.008 5.734 30.543", "Si 5.786 1.942 29.212", "Si 5.777 5.752 29.196", "Si 1.948 1.938 29.214", "Si 1.933 5.751 29.187", "Si 5.779 3.843 27.824", "Si 5.786 0.001 27.861", "Si 1.934 0.001 27.857", "Si 1.942 3.838 27.823", "Si 3.860 3.843 26.462", "Si 3.860 0.000 26.494", "Si 0.009 0.000 26.492", "Si 0.010 3.842 26.474", "Si 3.859 1.914 25.115", "Si 3.860 5.779 25.120", "Si 0.007 1.916 25.118", "Si 0.010 5.775 25.125", "Si 5.783 1.917 23.755", "Si 5.785 5.775 23.761", "Si 1.932 1.917 23.757", "Si 1.933 5.776 23.761", "Si 5.782 3.848 22.401", "Si 5.784 7.695 22.393", "Si 1.931 7.696 22.394", "Si 1.932 3.848 22.402", "Si 3.857 3.848 21.040", "Si 3.857 7.696 21.035", "Si 0.007 7.696 21.033", "Si 0.007 3.848 21.040", "Si 3.856 1.923 19.677", "Si 3.856 5.771 19.675", "Si 0.006 1.924 19.676", "Si 0.006 5.770 19.675", "Si 5.780 1.924 18.315", "Si 5.780 5.772 18.315", "Si 1.931 1.924 18.315", "Si 1.931 5.772 18.314", "Si 5.779 3.848 16.953", "Si 5.779 7.698 16.955", "Si 1.930 7.698 16.955", "Si 1.930 3.848 16.953", "Si 3.854 3.848 15.593", "Si 3.854 7.698 15.594", "Si 0.004 7.698 15.594", "Si 0.004 3.848 15.593", "Si 3.853 1.923 14.232", "Si 3.853 5.774 14.233", "Si 0.003 1.923 14.233", "Si 0.003 5.774 14.233", "Si 5.778 1.924 12.872", "Si 5.778 5.774 12.872", "Si 1.928 1.924 12.872", "Si 1.928 5.774 12.872", "Si 5.777 3.849 11.512", "Si 5.777 7.699 11.512", "Si 1.927 7.699 11.512", "Si 1.927 3.849 11.512", "Si 3.851 3.850 10.153", "Si 3.851 7.699 10.153", "Si 0.002 7.699 10.153", "Si 0.002 3.850 10.153", "Si 3.850 1.925 8.796", "Si 3.850 5.775 8.796", "Si 0.000 1.925 8.796", "Si 0.000 5.775 8.796", "Si 5.775 1.925 7.435", "Si 5.775 5.775 7.435", "Si 1.925 1.925 7.435", "Si 1.925 5.775 7.435", "H 5.775 0.771 6.500", "H 5.775 3.079 6.500", "H 5.775 6.929 6.500", "H 5.775 4.621 6.500", "H 1.925 3.079 6.500", "H 1.925 0.771 6.500", "H 1.925 4.621 6.500", "H 1.925 6.929 6.500", "Si 1.109 3.950 45.165", "Si 5.437 2.076 50.558", "Si 6.949 4.697 50.034", "Si 6.083 6.039 40.873", "Si 1.454 1.525 43.105", "Si 0.910 3.079 47.998", "Si 0.794 5.236 39.064", "Si 4.507 4.910 42.997", "Si 0.337 2.248 38.774", "Si 6.511 1.343 41.305", "Si 6.026 1.675 47.496", "Si 2.618 6.668 44.415", "Si 4.145 6.074 49.707", "Si 3.233 1.539 38.738", "Si 3.758 6.263 38.941", "Si 2.687 3.305 50.398", "Si 4.495 6.831 46.813", "Si 5.667 4.126 45.659", "Si 3.756 2.657 41.415", "H 1.689 3.427 51.462", "H 5.934 0.977 51.385", "H 3.866 7.063 50.750", "H 0.195 5.395 50.906", "O 5.722 5.689 49.702", "O 1.626 0.108 43.859", "O 2.267 5.815 39.336", "O 0.057 1.557 42.300", "O 5.256 5.469 46.432", "O 1.645 3.619 46.664", "O 5.381 2.872 46.626", "O 0.824 3.659 39.358", "O 6.391 3.371 50.792", "O 7.639 1.843 47.582", "O 3.809 6.324 43.363", "O 2.680 1.639 42.053", "O 7.213 4.153 45.229", "O 4.766 4.022 44.323", "O 5.286 2.279 41.771", "O 5.909 5.144 42.211", "O 3.597 2.680 39.808", "O 7.659 0.040 36.420", "O 3.922 0.153 39.166", "O 1.478 2.738 44.167", "O 6.929 1.640 39.766", "O 3.807 1.986 37.297", "O 3.997 5.891 37.389", "O 3.793 6.695 48.260", "O 3.478 4.116 42.036", "O 7.508 5.894 40.150", "O 7.686 4.257 48.649", "O 0.274 5.459 37.543", "O 3.237 4.766 49.974", "O 4.905 5.593 39.848", "O 2.010 2.610 49.087", "O 5.631 0.280 46.811", "O 3.315 7.191 45.774", "O 7.456 2.463 37.278", "O 3.904 2.405 50.969", "O 5.945 7.550 41.372", "O 1.779 5.318 44.667", "O 5.423 1.689 48.990", "O 1.633 1.280 38.684"], "doped": ["Si 3.710 1.205 35.774", "Si 3.747 6.442 35.815", "Si 7.430 1.604 36.004", "La -0.703 5.712 37.011", "Si 5.591 1.900 34.546", "Si 5.516 5.835 34.357", "Si 1.715 1.775 34.660", "Si 1.725 5.745 34.706", "Si 5.549 3.823 33.189", "Si 5.645 7.745 33.070", "Si 1.760 7.598 33.225", "Si 1.790 3.790 33.362", "Si 3.629 3.784 31.844", "Si 3.661 7.701 31.804", "Si -0.104 7.660 31.783", "Si -0.128 3.811 31.931", "Si 3.669 1.904 30.434", "Si 3.685 5.732 30.502", "Si -0.119 1.923 30.490", "Si -0.132 5.703 30.494", "Si 5.641 1.904 29.133", "Si 5.629 5.721 29.144", "Si 1.766 1.917 29.075", "Si 1.782 5.735 29.112", "Si 5.646 3.818 27.755", "Si 5.650 -0.038 27.785", "Si 1.783 -0.033 27.753", "Si 1.795 3.835 27.723", "Si 3.732 3.825 26.382", "Si 3.729 -0.028 26.410", "Si -0.136 -0.033 26.394", "Si -0.133 3.831 26.380", "Si 3.741 1.893 25.034", "Si 3.743 5.756 25.031", "Si -0.117 1.896 25.032", "Si -0.120 5.753 25.020", "Si 5.666 1.900 23.665", "Si 5.663 5.757 23.658", "Si 1.817 1.898 23.673", "Si 1.819 5.755 23.670", "Si 5.678 3.828 22.304", "Si 5.680 7.681 22.297", "Si 1.831 7.679 22.304", "Si 1.831 3.827 22.311", "Si 3.757 3.831 20.942", "Si 3.758 7.683 20.938", "Si -0.089 7.682 20.939", "Si -0.089 3.831 20.945", "Si 3.772 1.909 19.577", "Si 3.772 5.757 19.579", "Si -0.075 1.909 19.579", "Si -0.075 5.756 19.580", "Si 5.703 1.912 18.216", "Si 5.703 5.760 18.217", "Si 1.852 1.912 18.214", "Si 1.853 5.760 18.215", "Si 5.716 3.837 16.853", "Si 5.717 7.686 16.855", "Si 1.866 7.687 16.853", "Si 1.866 3.837 16.852", "Si 3.796 3.840 15.490", "Si 3.796 7.690 15.491", "Si -0.054 7.690 15.491", "Si -0.054 3.840 15.490", "Si 3.810 1.916 14.128", "Si 3.810 5.766 14.128", "Si -0.040 1.916 14.128", "Si -0.040 5.766 14.128", "Si 5.739 1.919 12.765", "Si 5.739 5.769 12.765", "Si 1.889 1.919 12.766", "Si 1.889 5.769 12.766", "Si 5.753 3.845 11.404", "Si 5.753 7.695 11.404", "Si 1.903 7.695 11.404", "Si 1.903 3.845 11.404", "Si 3.832 3.849 10.042", "Si 3.832 7.699 10.043", "Si -0.018 7.699 10.043", "Si -0.018 3.849 10.043", "Si 3.850 1.925 8.683", "Si 3.850 5.775 8.683", "Si 0.000 1.925 8.683", "Si 0.000 5.775 8.683", "Si 5.775 1.925 7.322", "Si 5.775 5.775 7.322", "Si 1.925 1.925 7.322", "Si 1.925 5.775 7.322", "H 5.775 0.771 6.388", "H 5.775 3.079 6.388", "H 5.775 6.929 6.388", "H 5.775 4.621 6.388", "H 1.925 3.079 6.388", "H 1.925 0.771 6.388", "H 1.925 4.621 6.388", "H 1.925 6.929 6.388", "Si 1.182 3.919 45.170", "Si 5.437 2.076 50.558", "Si 6.949 4.697 50.034", "Si 6.537 6.032 40.936", "Si 1.586 1.510 43.131", "Si 0.917 3.090 48.001", "Si 1.431 5.240 39.542", "Si 4.557 4.904 42.950", "Si 0.485 2.339 38.775", "Si 6.698 1.395 41.291", "Si 6.036 1.682 47.497", "Si 2.666 6.633 44.382", "Si 4.145 6.074 49.707", "Si 3.318 1.457 38.736", "Si 4.166 6.196 38.984", "Si 2.687 3.305 50.398", "Si 4.553 6.806 46.808", "Si 5.736 4.125 45.650", "Si 3.888 2.556 41.440", "H 1.689 3.427 51.462", "H 5.934 0.977 51.385", "H 3.866 7.063 50.750", "H 0.195 5.395 50.906", "O 5.722 5.689 49.702", "O 1.650 0.076 43.872", "O 3.021 5.451 39.838", "O 0.235 1.678 42.272", "O 5.370 5.466 46.452", "O 1.683 3.636 46.689", "O 5.401 2.872 46.608", "O 1.088 3.663 39.454", "O 6.391 3.371 50.792", "O 7.648 1.856 47.581", "O 3.818 6.305 43.279", "O 2.845 1.532 42.116", "O 7.279 4.081 45.203", "O 4.842 4.079 44.310", "O 5.418 2.210 41.818", "O 5.938 5.138 42.133", "O 3.739 2.561 39.833", "O 7.121 0.188 36.707", "O 4.008 0.076 39.202", "O 1.630 2.700 44.217", "O 7.029 1.777 39.752", "O 3.862 1.896 37.290", "O 4.245 5.863 37.383", "O 3.816 6.672 48.241", "O 3.565 4.009 42.052", "O 8.114 5.764 40.721", "O 7.689 4.263 48.650", "O 1.127 5.963 38.171", "O 3.237 4.766 49.974", "O 5.676 5.754 39.531", "O 2.010 2.610 49.087", "O 5.657 0.282 46.816", "O 3.400 7.131 45.729", "O 7.572 2.725 37.297", "O 3.904 2.405 50.969", "O 6.294 7.548 41.355", "O 1.826 5.289 44.648", "O 5.423 1.689 48.990", "O 1.705 1.280 38.677"]}, "notes_on_the_results": {"warnings": ["The doped cell has a partly filled band. So its step includes the band bending in Si by any carriers that balance the dopant's charge, and isn't a change in the band offset.", "On one or more of the main sites, an atom beside La bonds to one beside its copy in the next cell. A lone dopant may not be able to take that form, so any values at the lower density are the better guide."]}, "run_times": ["r²SCAN relaxation in our DFT code, 75 runs (158 to 159 atoms): 87 to 3,708 s each on 16 vCPUs (AMD EPYC, Intel Xeon).", "search of the dopant's sites with the learned potential PET-MAD (158 atoms): 564 s on 16 vCPUs (Intel Xeon).", "r²SCAN single point in our DFT code, 17 runs (2 to 158 atoms): 4 to 316 s each on 16 vCPUs (AMD EPYC).", "r²SCAN single point in our DFT code, 8 runs (158 to 632 atoms): 129 to 521 s each on 32 vCPUs (AMD EPYC).", "HSE06 single point in our DFT code, 4 runs (158 atoms): 99 to 267 s each on 16 vCPUs (AMD EPYC).", "HSE06 single point in our DFT code, 2 runs (158 atoms): 136 to 178 s each on 32 vCPUs (AMD EPYC).", "r²SCAN relaxation in our DFT code, 3 runs (632 atoms): 343 to 1,341 s each on 60 vCPUs (Intel Xeon).", "r²SCAN band edges of a bulk crystal in our DFT code, 2 runs (2 atoms): 4 to 5 s each on 16 vCPUs (AMD EPYC).", "HSE06 band edges of a bulk crystal in our DFT code (2 atoms): 6 s on 16 vCPUs (AMD EPYC)."]}